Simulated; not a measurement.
{"formula": "Na2S", "space_group": "Fm-3m", "property": "relaxed structure and ground state", "method": {"name": "r²SCAN+D3", "program": "dft", "in_general": "The crystal is relaxed with density functional theory in a plane-wave PAW code, using r²SCAN+D3, with spin. That is r²SCAN, a meta-GGA functional, with the D3(BJ) correction for dispersion forces. DFT starts from a learned potential's guess (PET-MAD or PET-OMat) where that lies near the starting structure, and from the starting structure too where the guess goes far. A few collinear magnetic orders are tried wherever a moment survives, and the relaxation keeps the starting symmetry unless such an order lowers it. All this is at 0 K, for perfectly ordered crystals, without zero-point energy, spin–orbit coupling or a Hubbard U. D3 adds an attraction between pairs of atoms, whose strength goes by their elements and their numbers of neighbours. It is used with Becke–Johnson damping and without its three-body term. D4 has one, but its pair terms differ too, since they depend on charges and have other fitted numbers. In the binding between layers, chains or molecules, that difference outweighed the triples in about half of 38 crystals that we compared. For some elements the pairs' strength can change abruptly with the number of neighbours, which put steps of up to 75 meV per atom in the energies of their measured crystals as we scaled the cells. Such steps turned up with Cr, Mn, Fe, Co, Ni, Ge, Mo, Tc, Ru, Pd, In, Sn, W, Re, Tl and Pb, though seldom with some of them."}, "values": {"volume_Å3_per_atom": 22.38, "density_g_per_cm3": 1.93, "formation_energy_eV_per_atom": -1.306, "band_gap_eV": 3.18, "least_direct_gap_eV": 3.18, "magnetic_order": "none"}, "structure": {"cell": {"a": 6.452}, "sites": [["Na", "8c", 0.25, 0.25, 0.25], ["S", "4a", 0, 0, 0]], "relaxed_in": "r²SCAN+D3", "starting_structure": "a measured one from the Crystallography Open Database", "before_relaxation": {"space_group": "Fm-3m", "cell": {"a": 6.547}, "sites": [["Na", "8c", 0.25, 0.25, 0.25], ["S", "4a", 0, 0, 0]]}}, "measured": ["Measured at an unlisted temperature: a = 6.547 Å (Bonneau et al., Inorganic Chemistry 31, 2127, 1992; COD 4344366). The relaxed volume is 4.3% smaller."], "notes_on_the_results": {"notes": ["Relaxed Na₂S: space group Fm-3m, 3 atoms in the primitive cell, 22.38 Å³ per atom, 1.93 g/cm³", "Neighbours: Na has 4 S at 2.79 Å [NaS₄ tetrahedron]. S has 8 Na at 2.79 Å [SNa₈ cube]. The shortest Na–Na distance is 3.23 Å.", "Formation energy: −1.306 eV per atom, from bcc Na (space group Im-3m) and orthorhombic S₈ (space group Fddd).", "Magnetism: no moments survive from a start with parallel spins.", "Band gap (r²SCAN+D3): 3.18 eV, direct, at Γ."]}, "run_times": {"this_calculation": ["r²SCAN+D3 single point, 2 runs (3 atoms): 1 s (8×8×8 k-mesh) and 2 s (5×5×5 k-mesh, spin-polarised) on 4 vCPUs (AMD EPYC).", "r²SCAN+D3 relaxation (3 atoms, 5×5×5 k-mesh, 4 steps): 2 s on 4 vCPUs (AMD EPYC).", "r²SCAN+D3 single point with band energies, 2 runs (3 atoms, 5×5×5 k-mesh): 1 s (bands at 47 k-points) and 1 s (bands at 9 k-points) on 4 vCPUs (AMD EPYC).", "s-dftd3, D3 dispersion energies at several volumes (3 atoms): 1 s on 4 vCPUs (AMD EPYC).", "Together these used 32 vCPU-seconds."]}}